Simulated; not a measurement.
{"formula": "Rb2K5Au3O2", "space_group": "I4/mmm", "property": "electric field gradients and quadrupole couplings", "method": {"name": "r²SCAN", "program": "dft", "known_error": "These runs use's own PAW data, which differ from the ground state's."}, "notes": ["The gradients are for atoms at rest. Vzz is the tensor's principal value of largest size. A coupling is the size of eQVzz/h, for the isotope's tabulated quadrupole moment Q (Stone, IAEA, INDC(NDS)-0833, 2021). A site's number counts its element's sites in the structure's order.", "Spin–orbit coupling is left out, which can move the gradients at and beside Au. In our tests it moved some heavy elements' by next to nothing, and Bi's in Bi₂Se₃ by over half.", "The remaining notes are on the crystal's structure and ground state.", "In an intermetallic compound, boride, carbide or silicide of a transition metal, the gap in r²SCAN can be too wide as well as too narrow."], "values": {"sites": {"Rb": {"Vzz_1e21_V_per_m2": -8.21, "asymmetry": 0.0, "isotope": "87Rb", "quadrupole_coupling_size_MHz": 26.5, "highest_NQR_line_MHz": 13.2}, "K1": {"Vzz_1e21_V_per_m2": -8.33, "asymmetry": 0.0, "isotope": "39K", "quadrupole_coupling_size_MHz": 12.1, "highest_NQR_line_MHz": 6.07}, "K2": {"Vzz_1e21_V_per_m2": -8.32, "asymmetry": 0.06, "isotope": "39K", "quadrupole_coupling_size_MHz": 12.1, "highest_NQR_line_MHz": 6.07}, "Au1": {"Vzz_1e21_V_per_m2": -0.87, "asymmetry": 0.0, "Vzz_axis": "along c", "isotope": "197Au", "quadrupole_coupling_size_MHz": 11.5, "highest_NQR_line_MHz": 5.73}, "Au2": {"Vzz_1e21_V_per_m2": -0.88, "asymmetry": 0.0, "Vzz_axis": "along c (towards a neighbouring Rb)", "isotope": "197Au", "quadrupole_coupling_size_MHz": 11.6, "highest_NQR_line_MHz": 5.82}, "O": {"Vzz_1e21_V_per_m2": 0.39, "asymmetry": 0.0, "isotope": "17O", "quadrupole_coupling_size_MHz": 0.24, "highest_NQR_line_MHz": 0.072}}}, "structure": {"cell": {"a": 5.225, "c": 27.674}, "sites": [["Rb", "4e", 0, 0, 0.1919], ["K", "2a", 0, 0, 0], ["K", "8g", 0, 0.5, 0.0934], ["Au", "2b", 0, 0, 0.5], ["Au", "4e", 0, 0, 0.3205], ["O", "4e", 0, 0, 0.095]], "relaxed_in": "r²SCAN", "starting_structure": "a calculated one from the Alexandria database"}, "ground_state": {"method": "r²SCAN", "program": "dft", "energy_above_hull_meV_per_atom": 15, "magnetic_order": "none"}, "notes_on_the_results": {"notes": ["By Löwdin's projections in the DFT code, Au1's d orbitals hold 9.96 electrons, and dxy + dx²−y² − (dxz + dyz)/2 − dz² is 0.00, with z along the axis of Vzz; Au2's d orbitals hold 9.96 electrons, and dxy + dx²−y² − (dxz + dyz)/2 − dz² is 0.00, with z along the axis of Vzz. These counts move charge from anions to cations, so they compare only between sites with like neighbours, and to about 0.03 electron. A positive imbalance makes Vzz more positive, but uneven p orbitals, which aren't counted, often outweigh it.", "The gradient at Au1 and Au2 is less sure than the known error says. Those of linear gold(I) were 11 to 38% too small, and those of square-planar gold(III) up to 1.9 mm/s off, most of all where the measured one is near zero."]}, "run_times": {"this_property": ["r²SCAN single point with electric field gradients (12 atoms, 100 k-points): 15 s on 4 vCPUs (Intel Xeon).", "r²SCAN single point (12 atoms, 100 k-points): 23 s on 4 vCPUs (Intel Xeon).", "Together these used 2.5 vCPU-minutes."]}}